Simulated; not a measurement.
{"formula": "Sr2Pd3Zn5", "space_group": "Ibam", "property": "Bader charges", "method": {"name": "r²SCAN, with Bader's analysis of the density", "program": "our DFT code", "known_error": "In our tests on over 100 crystals, our DFT code's and VASP's mean charges of an element differed by 0.01 e in the median, and by about 0.3 e at most, in perchlorates, where our DFT code's match a calculation with all the electrons."}, "notes": ["Sites are numbered by element in the order of the structure's list, and are given only where an element's atoms differ by 0.05 e or more.", "A Bader charge is not an oxidation state: in a salt it's usually smaller, and in an alloy it also counts how the atoms share the space.", "Our own script averages the atoms' charges, and gives any maximum of the density on a bond between two like atoms of a non-metal or metalloid to those atoms.", "Electrons between the atoms, as in an electride, count as an atom's unless the density has a maximum there."], "structure": {"cell": {"a": 10.259, "b": 12.398, "c": 6.25}, "sites": [["Sr", "8j", 0.2436, 0.124, 0], ["Pd", "4a", 0, 0, 0.25], ["Pd", "8j", 0.129, 0.3772, 0], ["Zn", "4b", 0.5, 0, 0.25], ["Zn", "8g", 0, 0.2545, 0.25], ["Zn", "8j", 0.124, 0.875, 0]], "relaxed_in": "r²SCAN", "starting_structure": "a calculated one from the Alexandria database"}, "values": {"mean_charges_e": {"Sr": 1.41, "Pd": -0.93, "Zn": -0.01}, "charges_of_unlike_sites_e": {"Pd1": -0.78, "Pd2": -1.0, "Zn1": 0.15, "Zn2": -0.02, "Zn3": -0.08}, "mean_basin_volumes_Å3": {"Sr": 18.9, "Pd": 24.4, "Zn": 17.5}}, "ground_state": {"method": "r²SCAN", "program": "our DFT code", "energy_above_hull_meV_per_atom": 39, "magnetic_order": "none"}, "run_times": {"this_property": ["Our DFT code, r²SCAN single point with Bader charges (20 atoms, 256 k-points): 17 s on 16 vCPUs (AMD EPYC)."]}}